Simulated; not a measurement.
{"formula": "YScCS", "space_group": "R3m", "property": "electric field gradients and quadrupole couplings", "method": {"name": "r²SCAN", "program": "dft", "known_error": "In our tests on 74 crystals, 83 quadrupole couplings of various elements lay typically 10% from the measured ones, and within 25% four times in five, though small ones can be far off."}, "notes": ["The gradients are for atoms at rest. Vzz is the tensor's principal value of largest size. A coupling is the size of eQVzz/h, for the isotope's tabulated quadrupole moment Q (Stone, IAEA, INDC(NDS)-0833, 2021)."], "caution": "Some of these results are doubtful; see the notes after them.", "structure": {"cell": {"a": 3.591, "c": 18.405}, "sites": [["Y", "3a", 0, 0, 0], ["Sc", "3a", 0, 0, 0.4729], ["C", "3a", 0, 0, 0.7399], ["S", "3a", 0, 0, 0.2306]], "relaxed_in": "r²SCAN", "starting_structure": "a calculated one from the Alexandria database"}, "values": {"sites": {"Y": {"Vzz_1e21_V_per_m2": 0.9, "asymmetry": 0.0}, "Sc": {"Vzz_1e21_V_per_m2": 0.45, "asymmetry": 0.0, "Vzz_axis": "along c", "isotope": "45Sc", "quadrupole_coupling_size_MHz": 2.38, "highest_NQR_line_MHz": 0.511}, "C": {"Vzz_1e21_V_per_m2": 0.26, "asymmetry": 0.0}, "S": {"Vzz_1e21_V_per_m2": 1.1, "asymmetry": 0.0, "isotope": "33S", "quadrupole_coupling_size_MHz": 1.84, "highest_NQR_line_MHz": 0.921}}}, "ground_state": {"method": "r²SCAN", "program": "dft", "energy_above_hull_meV_per_atom": 33, "magnetic_order": "none"}, "notes_on_the_results": {"notes": ["At Y, C and S, a coarser mesh of k-points may change the gradient by up to a quarter, or by 0.04 × 10²¹ V/m² where it is small.", "The remaining notes are on the crystal's structure and ground state.", "The ground state's bands, in r²SCAN, touch or overlap only slightly, and that functional can close a real gap."]}, "run_times": {"this_property": ["r²SCAN single point with electric field gradients (4 atoms, 16,384 k-points): 21 s on 16 vCPUs (AMD EPYC).", "r²SCAN single point with electric field gradients (4 atoms, 6,250 k-points): 37 s on 4 vCPUs (Intel Xeon).", "Together these used 8.1 vCPU-minutes."]}}